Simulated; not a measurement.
{"formula": "YIr2Si2", "space_group": "I4/mmm", "property": "pair of antisites", "of": {"defect": "Ir and Si on each other's sites", "charge": 0}, "method": {"name": "r²SCAN supercell, relaxed in a fixed cell", "program": "dft", "known_error": "It wasn't checked against measurement; in our tests larger cells changed it by up to 0.52 eV, and may change it by more where the two atoms aren't neighbours or leave their sites."}, "notes": ["Two nearby atoms of unlike elements, from among Ir, Si and Y, were exchanged in a supercell of 60 atoms that repeats every 9.9 Å, and all atoms were relaxed in the fixed cell.", "The values leave out spin–orbit coupling."], "caution": "The crystal's structure or ground state is in some doubt; see the notes after the results.", "values": {"energy_to_exchange_two_nearby_atoms_eV": 3.4}, "structure": {"cell": {"a": 4.061, "c": 9.936}, "sites": [["Y", "2a", 0, 0, 0], ["Ir", "4d", 0, 0.5, 0.25], ["Si", "4e", 0, 0, 0.3778]], "relaxed_in": "r²SCAN", "starting_structure": "a calculated one from the Materials Project"}, "ground_state": {"method": "r²SCAN", "program": "dft", "energy_above_hull_meV_per_atom": 0, "magnetic_order": "none"}, "notes_on_the_results": {"notes": ["The cheapest pair is Ir–Si (2.39 Å), whose exchange takes 3.40 eV.", "The mean distance to the atoms that were nearest to each site goes from 2.39 to 2.44 Å with Si on Ir's site (3 Si and 1 Ir) and from 2.40 to 2.52 Å with Ir on Si's site (2 Si and 3 Ir, which end at 2.26 to 2.68 Å).", "A learned potential (PET-OMat) gave DFT its first guesses, and found no other low minimum by pushing the atoms around this pair, leaving aside any in which it goes back. Also relaxed: Si–Y (3.12 Å), 3.71 eV higher; Ir–Y (3.21 Å), 3.81 eV higher; Ir–Y (5.18 Å) from a pushed guess, 3.91 eV higher; Ir–Y (5.18 Å) from its first guess, 4.26 eV higher. Part of that comparison is only on the relaxation's coarser k-points. A further pair was relaxed only with that potential, which puts Si–Y (3.75 Å) higher, though it can misrank them.", "The remaining notes are on the crystal's structure and ground state.", "Learned potentials relaxed some other structures of this formula and put them higher, and DFT didn't calculate them, so one may still be lower."]}, "run_times": {"this_property": ["The learned potential PET-OMat, relaxations of a supercell with an antisite pair, 2 runs (60 atoms): 58 s (3 defect positions) and 68 s (2 defect positions) on 16 vCPUs (AMD EPYC).", "r²SCAN relaxation in a fixed cell, 7 runs (60 atoms, 18 k-points): from 50 s (4 steps) to 1.8 min (12 steps) on 16 vCPUs (AMD EPYC), summing to 8.2 min.", "r²SCAN single point, 12 runs (60 atoms): from 51 s (18 k-points, spin-polarised) to 4.0 min (175 k-points) on 16 vCPUs (AMD EPYC), summing to 21 min.", "r²SCAN single point, 2 runs (5 atoms): 9 s (216 k-points) and 58 s (2,100 k-points) on 4 vCPUs (AMD EPYC).", "Together these used 8.3 vCPU-hours.", "Its runs, timed or not, include those on the perfect crystal."]}}